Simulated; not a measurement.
{"title": "HBr splitting its H–Br bond, from starts over Al and NH, on AlN(10-10), with one OH on each top Al and one H on each top N", "sort": "an etchant's dissociation", "process": "chemical etching, by neutral molecules or atoms in a vacuum, with no ions, light or solvent", "equation": "*NH + HBr(g) → Br (held as an anion, with a Bader charge of -0.7, near the surface but with no covalent bond to it) + *NH–H", "notation": "A star marks an atom that is bound to the rest of the solid, a dot a dangling bond, and (g) one molecule or atom in the gas.", "surface": "AlN(10-10), with one OH on each top Al and one H on each top N.", "molecules": ["HBr, hydrogen bromide"], "series": [{"series": "A molecule parts over two of the surface's atoms (the proton's relay: none; the surface: AlN(10-10), with one OH on each top Al and one H on each top N; the atoms to which its halves are drawn: Al and NH)", "what_changes": "the etchant", "here": "HBr"}, {"series": "A molecule parts over two of the surface's atoms (the etchant: HBr; the proton's relay: none; the atoms to which its halves are drawn: a cation and NH)", "what_changes": "the surface and its site", "here": "AlN(10-10), with one OH on each top Al and one H on each top N; Al and NH"}], "method": {"slab": "The slab was cut from the bulk crystal, with 4 bilayers and the same ending on its back. That and the lowest 2 bilayers are held. The best arrangements from annealing with the learned potential PET-MAD-S were at most 0.01 eV lower in DFT. For this record DFT relaxed all but the 66 held atoms of the slab's 132 (Al₄₈N₄₈H₂₄O₁₂), in a periodic cell of 10.56 by 9.95 Å at 118° (0.93 nm²) that is 27.5 Å high. The cell's sides and the held atoms' places were set beforehand, with our DFT code, another plane-wave PAW code.", "dft": "Plane-wave PAW DFT in VASP 6.6.1, with a cutoff of 500 eV, the Γ point alone, Gaussian smearing of 0.01 eV and a dipole correction. Each gas is one molecule in a box, at the same cutoff. The PAW datasets are VASP's Al, Br_GW, H_GW, N_GW_new and O_GW_new, whose projectors are applied in real space on slabs. Structures were converged on r²SCAN+rVV10's own forces, to 0.03 eV/Å unless a doubt says otherwise, by our optimiser, in which a learned potential only chooses the next point. Each energy is then a single point from a fresh start, with its total moment held at a whole number. Where a closed shell on a slab had orbitals that polarise easily, or a narrow gap, a start with opposed moments was tried too, and a triplet if that won, if the gap was narrow or, in r²SCAN+rVV10, if one atom had filled and empty levels close together. A molecule with a small gap was tried at other total moments. Other methods began from r²SCAN+rVV10's moments, and on a slab kept an open shell's total. The lowest state is given, and that search can miss a lower one. The values in HSE06-D3(BJ), rev-vdW-DF2 and RPBE are such single points on r²SCAN+rVV10's structures, and not those methods' own minima or saddles. RPBE has no dispersion term, so can put a state that dispersion binds, as it does a large adsorbed molecule, far too high. Short launches in RPBE start each run, seed its spins, and print the charges of r²SCAN+rVV10's orbitals, which they then hold still. Their energies and forces, of which VASP can warn, aren't used. HSE06's exact exchange is on VASP's coarser grid (PRECFOCK = Fast), which by an estimate puts about 1% of such cases off by 0.02 to 0.05 eV, or over 10% of a small value.", "search": "Paths were searched with the potential PET-MAD (PET-MAD-S 1.6, learned from r²SCAN without spin), with D3(BJ) added. From 6 choices of reacting atoms it relaxed 240 poses with the bonds half made, tried to climb from 7 of them to saddles, and drove the bonds from 78 other starts, and found 0 paths. The choices were of these sorts: over two bonded atoms; over two atoms that aren't bonded. A path, or another reaction altogether, may exist. Beside those counts, a second search from 27 new starts, with another learned potential, offered DFT no further path.", "zero_point_terms": "They are harmonic, from the vibrations of 11 atoms at and around the reacting bonds, with all the others held. DFT's are from central differences of 0.03 Å, which soften the turning of an X–H, so that a free H₂'s or HF's reads up to about 200i cm⁻¹. "}, "known_errors": ["This sort of step hasn't been checked against measurements. Where 17 saddles from the same search were set against experiments, mostly for small molecules on silicon and metals, r²SCAN+rVV10's energy from the gas was off by 0.38 eV on average (70% of their mean size), and too low in 16. These checks, and any counts of repeated searches, are from calculations in our DFT code, another code. The quickest 26 of 28 steps that were searched afresh in both codes had the same sort of outcome, though in one a search found only a part of the path. Their r²SCAN+rVV10 barriers and other energies differed by a mean 0.018 eV (under 2%), and by at most 0.05 eV but for two reaction energies (0.13 and 0.28 eV), whose searches probably found different products. The other 2 weren't compared.", "In a random 44 steps with a whole barrier, a harder search from another seed moved that by a mean 0.04 eV (3%), and lowered no highest saddle by over 0.05 eV, but in two it found only a barrier 0.3 or 0.5 eV (5 or 48%) higher. Of eight with a partial or stray path, it lowered one by 1.05 eV (75% of those barriers' mean). Of 11 with no barrier, it gave a saddle in one. ", "Energies are electronic ones, extrapolated to no smearing, with no zero-point, thermal or entropy terms and no spin–orbit coupling. They hold for this slab and coverage, and the slab's size wasn't varied for this case."], "doubts": ["Some of these results are doubtful; see the notes after them."], "reacting_bonds": {"mechanism_searched": "The molecule's Br is drawn towards Al, but may end elsewhere. Its H goes to NH.", "where_the_product's_search_began": "over two bonded atoms", "bonds_to_form": ["N92–H134"], "bonds_to_break": ["Br133–H134"], "pairs_that_the_search_drew_together": ["Al73–Br133"]}, "outcome": "No path for this step was found, so the barrier is unknown. The search ended thus: “The search with the potential found no path.” The product is the lowest that a separate search with the potential found, relaxed by DFT.", "values": [{"quantity": "barrier", "definition": "No path was found.", "eV": null}, {"quantity": "reaction energy, with further reactions", "definition": "The energy of the surface after the step less that of the reactants apart. It's negative where the step releases energy. It isn't that of the equation as written, since other bonds have changed too (in the surface after the step, N92–H110 parted).", "eV": {"r²SCAN+rVV10": -0.95, "HSE06-D3(BJ)": -1.01, "rev-vdW-DF2": -0.84, "RPBE": -0.23}, "agreement": "The slab's 3 methods with dispersion agree on the sign, and span 0.17 eV, or 18% of r²SCAN+rVV10's value. RPBE, without dispersion, has the same sign as r²SCAN+rVV10.", "zero_point_term_to_add_eV": {"r²SCAN+rVV10": 0.12}}], "states": {"about": "All of these are r²SCAN+rVV10's, unless a key names another method. An atom's number is its place in the cell, and a bonded neighbour is any atom within about 1.3 times the sum of the covalent radii, which at a saddle can be a mere contact. Energies count from the surface before the step, with any arriving gas far away. Stiff vibrations are the harmonic ones above 1300 cm⁻¹, of the atoms around the reacting bonds alone. A slab's gap and edges are those of the whole thin slab at its k-points, surface states and underside included, so they aren't the material's own. Where a molecule has no bound empty level, its LUMO is a state of its box. The dipole is the whole cell's, and is positive where its positive end is on top. Bader's charges are from VASP's smooth valence density, in basins that critic2 found, and in tests lay up to 0.23 e from those of our DFT code (about 6% of Si's, and 10% of H's). ", "in_order": [{"state": "the surface before the step", "is": "a minimum", "stiff_vibrations_per_cm": [3336, 3340], "bonded_neighbours_Å": {"Al73": "N79 1.88, N95 1.88, N92 1.88, N68 1.88", "N92": "H110 1.03, Al75 1.88, Al73 1.88, Al86 1.90"}, "bader_charges_e": {"Al73": 2.41, "N92": -2.08}, "gap_eV": {"r²SCAN+rVV10": 5.09, "HSE06-D3(BJ)": 5.85}, "band_edges_from_the_vacuum_eV": {"r²SCAN+rVV10": {"highest_filled": -6.95, "lowest_empty": -1.85}, "HSE06-D3(BJ)": {"highest_filled": -7.55, "lowest_empty": -1.69}}, "dipole_e_Å": -0.01}, {"state": "the arriving gas", "is": "a molecule of HBr", "lengths_Å": {"Br133–H134": 1.42}, "stiff_vibrations_per_cm": [2650], "bonded_neighbours_Å": {"Br133": "H134 1.42", "H134": "Br133 1.42"}, "bader_charges_e": {"Br133": -0.13, "H134": 0.13}, "homo_lumo_gap_eV": {"r²SCAN+rVV10": 6.77, "HSE06-D3(BJ)": 7.31}}, {"state": "the surface after the step", "is": "a minimum", "energy_eV": -0.95, "lengths_Å": {"N92–H134": 1.04, "Br133–H134": 2.43, "Al73–Br133": 3.92}, "stiff_vibrations_per_cm": [2438, 3202, 3310], "bonded_neighbours_Å": {"Al73": "N95 1.87, N92 1.88, N68 1.88, N79 1.89", "N92": "H134 1.04, Al75 1.87, Al73 1.88, Al86 1.90", "Br133": "none", "H134": "N92 1.04"}, "bader_charges_e": {"Al73": 2.41, "N92": -2.1, "Br133": -0.71, "H134": 0.46, "sum over the atoms from the gas": -0.24}, "gap_eV": {"r²SCAN+rVV10": 4.3, "HSE06-D3(BJ)": 4.97}, "band_edges_from_the_vacuum_eV": {"r²SCAN+rVV10": {"highest_filled": -6.9, "lowest_empty": -2.6}, "HSE06-D3(BJ)": {"highest_filled": -7.43, "lowest_empty": -2.46}}, "dipole_e_Å": -0.41, "other_bonds_since_the_reactants": "O97–H110 formed, and N92–H110 parted"}]}, "structures": {"about": "Positions in Å of the reacting groups and the atoms that hold them, with the vacuum along +z. The minima and saddles are r²SCAN+rVV10's. The slab is periodic in its plane, so two bonded atoms may be printed a cell apart.", "the surface before the step": "N68 -2.07 3.87 14.45; Al73 -2.35 4.41 16.23; Al75 0.38 5.87 16.23; N79 -3.24 6.06 16.24; Al86 0.21 2.90 17.16; N92 -0.68 4.57 17.07; N95 -3.42 3.11 17.07; H110 -0.88 4.92 18.02", "the surface after the step": "N68 -2.07 3.87 14.46; Al73 -2.34 4.39 16.25; Al75 0.39 5.86 16.23; N79 -3.23 6.06 16.29; Al86 0.22 2.89 17.16; N92 -0.66 4.56 17.08; N95 -3.42 3.11 17.07; H110 -1.85 6.23 19.40; Br133 -2.09 4.41 20.15; H134 -0.87 4.75 18.07"}, "notes_on_the_results": {"doubts": ["By the surface after the step, N92–H110 parted too. The search didn't ask for that, and the energies include it."]}, "run_times": ["search for the step's paths with the learned potential PET-MAD and D3(BJ), 2 runs (134 atoms): 4,620 to 9,736 s each on 16 vCPUs (AMD EPYC).", "starts for a second search with the learned potential PET-MAD and D3(BJ), 2 runs (134 atoms): 286 to 308 s each on 8 vCPUs (AMD EPYC).", "searches for saddles and their ends with a learned potential, and not DFT, 2 runs (134 atoms): 111 to 174 s each on one shared H100.", "search for the lowest product with the learned potential PET-MAD and D3(BJ) (134 atoms): 524 s on 16 vCPUs (AMD EPYC).", "r²SCAN+rVV10 relaxation in VASP, with the learned potential PET-MAD choosing the steps, 2 runs (132 to 134 atoms): 350 to 570 s each on 32 vCPUs (AMD EPYC).", "r²SCAN+rVV10 single point in VASP, after a rough start in RPBE, 2 runs (132 to 134 atoms): 211 to 388 s each on 32 vCPUs (AMD EPYC, Intel Xeon).", "r²SCAN+rVV10 relaxation of a molecule in VASP, with the learned potential PET-MAD choosing the steps (2 atoms): 61 s on 8 vCPUs (AMD EPYC).", "r²SCAN+rVV10 single point of a molecule in VASP, after a rough start in RPBE (2 atoms): 95 s on 8 vCPUs (AMD EPYC).", "rev-vdW-DF2 single point of a molecule in VASP, after a rough start in RPBE (2 atoms): 32 s on 8 vCPUs (AMD EPYC).", "RPBE single point of a molecule in VASP, after a rough start in RPBE (2 atoms): 15 s on 8 vCPUs (AMD EPYC).", "HSE06-D3(BJ) single point of a molecule in VASP, after a rough start in RPBE (2 atoms): 23 s on 8 vCPUs (AMD EPYC).", "rev-vdW-DF2 single point in VASP, after a rough start in RPBE, 2 runs (132 to 134 atoms): 194 to 414 s each on 16 vCPUs (AMD EPYC).", "RPBE single point in VASP, after a rough start in RPBE, 2 runs (132 to 134 atoms): 127 to 177 s each on 16 vCPUs (AMD EPYC).", "HSE06-D3(BJ) single point in VASP, after a rough start in RPBE, 2 runs (132 to 134 atoms): 353 to 415 s each on 32 vCPUs (AMD EPYC).", "r²SCAN+rVV10 force constants by finite differences in VASP, 2 runs (132 to 134 atoms): 3,854 to 4,031 s each on 32 vCPUs (AMD EPYC).", "r²SCAN+rVV10 force constants by finite differences in VASP (2 atoms): 238 s on 8 vCPUs (AMD EPYC)."]}